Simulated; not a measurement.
{"formula": "Ag7Zn3Al2", "space_group": "P-1", "property": "plasma frequency and Fermi velocity", "method": {"name": "r²SCAN", "program": "The DFT code and BoltzTraP2 26.3.1", "known_error": "In our tests on 28 metals, its plasma frequencies missed the measured ones by 13% in the median and were mostly too high, most of all in the magnets Fe and FeSn, at 1.7 and 2.6 times the measured."}, "notes": ["BoltzTraP2 interpolated the bands from 4526 irreducible k-points. The sums over the Fermi surface are at 300 K, without spin–orbit coupling. The plasma frequency is Drude's, unscreened. All electrons are taken to have one mean free path λ, which isn't calculated. Correlations that make electrons heavier are left out."], "caution": "The crystal's structure or ground state is in some doubt; see the notes after the results.", "structure": {"cell": {"a": 4.591, "b": 5.01, "c": 9.427, "alpha": 84.95, "beta": 77.57, "gamma": 70.7}, "sites": [["Ag", "1a", 0, 0, 0], ["Ag", "2i", 0.0964, 0.4942, 0.8436], ["Ag", "2i", 0.3039, 0.2988, 0.5389], ["Ag", "2i", 0.482, 0.0988, 0.2274], ["Zn", "1e", 0.5, 0.5, 0], ["Zn", "2i", 0.0954, 0.8411, 0.6108], ["Al", "2i", 0.2829, 0.6516, 0.292]], "relaxed_in": "r²SCAN", "starting_structure": "a calculated one from the Alexandria database"}, "values": {"plasma_frequency_eV": 6.18, "rms_fermi_velocity_1e5_m_per_s": 10.0, "resistivity_times_mean_free_path_1e-16_ohm_m2": 13.6, "lowest_plasma_frequency_eV": 5.46, "highest_plasma_frequency_eV": 6.99, "resistivity_times_mean_free_path_along_best_axis_1e-16_ohm_m2": 10.9, "resistivity_times_mean_free_path_along_worst_axis_1e-16_ohm_m2": 16.7}, "ground_state": {"method": "r²SCAN", "program": "dft", "energy_above_hull_meV_per_atom": 67, "magnetic_order": "none"}, "notes_on_the_results": {"notes": ["The plasma frequency is 6.99 eV at 17° from the normal to the bc plane, 6.01 at 17° from the normal to the ab plane and 5.46 at 16° from b, with a root mean square of 6.18. On their own k-mesh, these sums have 0.24 states per eV and atom at the Fermi level.", "The resistivity times λ is 10.9 × 10⁻¹⁶ Ω m² at 16° from a, 14.3 at 18° from the normal to the ab plane and 16.7 at 17° from b, with a harmonic mean of 13.6.", "The remaining notes are on the crystal's structure and ground state.", "Started from a learned potential's guess instead, DFT relaxes the crystal into another form, with space group C2/m and 16.05 Å³ per atom, which is 30 meV per atom lower, and which the energy above the hull doesn't count."]}, "run_times": {"this_property": ["r²SCAN single point with band energies, 12 runs (12 atoms, 252 k-points): from 18 s (bands at 202 k-points) to 50 s (bands at 905 k-points) on 16 vCPUs, summing to 7.3 min.", "BoltzTraP2, band interpolation and Boltzmann transport, 3 runs (12 atoms, 6 bands): from 13 s (202 irreducible k-points) to 26 s (1,522 irreducible k-points) on 4 vCPUs (AMD EPYC), summing to 57 s.", "BoltzTraP2, band interpolation and Boltzmann transport (12 atoms, 6 bands, 4,526 irreducible k-points): 44 s on 32 vCPUs (AMD EPYC).", "Together these used 2.4 vCPU-hours."]}}